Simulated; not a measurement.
{"formula": "CuInF6", "space_group": "R-3", "property": "infrared spectrum", "method": {"name": "r²SCAN, from the harmonic vibrations at Γ and the Born charges, with those charges from Berry phases, and with the electronic permittivity in HSE06", "program": "dft", "known_error": "In our tests of r²SCAN on 200 measured infrared and Raman lines of 41 crystals, half of the frequencies were within 1.6% and nine in ten within 7%, soft ones worst, but no intensity was compared with a measurement; none of those tests was on a magnet."}, "notes": ["In our tests HSE06's electronic permittivity was 5% below the measured one in MnO, and 7 to 25% below PBEsol+U's in four oxides.", "By symmetry, the optical modes are 3Ag + 3Eg, seen in Raman spectra alone; and 4Au + 4Eu, seen in infrared spectra alone.", "Only a few kinds of bond are examined in naming a mode's motion, so it may also stretch others.", "The lines are at their harmonic, transverse frequencies. Stability away from Γ wasn't calculated. Intensities are areas, averaged over directions and for a mole of the formula as it's written. A relative one has the largest as 100, and is null where symmetry forbids the line. Brackets give the direction of the field that is absorbed. Only the main shares of the kinetic energy are given.", "The remaining notes are on the crystal's structure and ground state.", "r²SCAN can choose the wrong magnetic order, or give one to a crystal that really has none."], "caution": "The crystal's structure or ground state is in some doubt; see the notes after the results.", "values": {"infrared_active_lines": 8, "strongest_line_cm-1": 522, "its_intensity_km_per_mol": 951, "total_intensity_km_per_mol": 2186, "highest_polar_longitudinal_frequency_cm-1": 621, "lines": [{"frequency_cm-1": 146, "symmetry": "Eg", "relative_intensity": null, "raman_active": true, "kinetic_energy": "F 100%"}, {"frequency_cm-1": 155, "symmetry": "Eu (⊥ c)", "relative_intensity": 12, "raman_active": false, "kinetic_energy": "F 76%, In 22%"}, {"frequency_cm-1": 161, "symmetry": "Au (∥ c)", "relative_intensity": 13, "raman_active": false, "kinetic_energy": "F 60%, In 38%"}, {"frequency_cm-1": 205, "symmetry": "Eu (⊥ c)", "relative_intensity": 9, "raman_active": false, "kinetic_energy": "F 54%, Cu 23%, In 23%"}, {"frequency_cm-1": 242, "symmetry": "Ag", "relative_intensity": null, "raman_active": true, "kinetic_energy": "F 100%"}, {"frequency_cm-1": 249, "symmetry": "Au (∥ c)", "relative_intensity": 5, "raman_active": false, "kinetic_energy": "F 73%, Cu 27%"}, {"frequency_cm-1": 270, "symmetry": "Ag", "relative_intensity": null, "raman_active": true, "kinetic_energy": "F 100%"}, {"frequency_cm-1": 302, "symmetry": "Eg", "relative_intensity": null, "raman_active": true, "kinetic_energy": "F 100%"}, {"frequency_cm-1": 357, "symmetry": "Au (∥ c)", "relative_intensity": 1, "raman_active": false, "kinetic_energy": "F 48%, Cu 31%, In 21%"}, {"frequency_cm-1": 361, "symmetry": "Eu (⊥ c)", "relative_intensity": 23, "raman_active": false, "kinetic_energy": "F 49%, Cu 38%"}, {"frequency_cm-1": 445, "symmetry": "Eg", "relative_intensity": null, "raman_active": true, "kinetic_energy": "F 100%", "motion": "stretches Cu–F"}, {"frequency_cm-1": 514, "symmetry": "Au (∥ c)", "relative_intensity": 67, "raman_active": false, "kinetic_energy": "F 80%, Cu 18%", "motion": "stretches Cu–F"}, {"frequency_cm-1": 522, "symmetry": "Eu (⊥ c)", "relative_intensity": 100, "raman_active": false, "kinetic_energy": "F 83%", "motion": "stretches Cu–F"}, {"frequency_cm-1": 587, "symmetry": "Ag", "relative_intensity": null, "raman_active": true, "kinetic_energy": "F 100%", "motion": "stretches Cu–F"}]}, "structure": {"cell": {"a": 5.01, "c": 13.77}, "sites": [["Cu", "3a", 0, 0, 0], ["In", "3b", 0, 0, 0.5], ["F", "18f", 0.0216, 0.3663, 0.7462]], "relaxed_in": "r²SCAN", "starting_structure": "a calculated one, made by putting other elements into a structure from the Materials Project or the Crystallography Open Database and relaxing it with the learned potential PET-OMat"}, "ground_state": {"method": "r²SCAN", "program": "dft", "energy_above_hull_meV_per_atom": 9, "magnetic_order": "antiferromagnetic"}, "notes_on_the_results": {"notes": ["The Born charges, as means over directions and each element's atoms, are 2.65 for Cu, 3.78 for In and −1.07 for F. A line's dipole needn't follow from the mean Born charges, since their principal values run from −2.03 to −0.56 for F.", "The remaining notes are on the crystal's structure and ground state.", "Without a U, the gap in r²SCAN of a compound with moments on an open d shell can be several times too narrow."]}, "run_times": {"this_property": ["r²SCAN finite-difference Γ-point phonons with their ground state (16 atoms, 81 k-points, spin-polarised): 1.7 min on 16 vCPUs (Intel Xeon).", "r²SCAN single point with Berry-phase polarisation, 9 runs (16 atoms, 6×6×6 k-mesh, spin-polarised): 6 to 50 s each on 16 vCPUs, summing to 4.8 min.", "HSE06 single point (16 atoms, 25 k-points, spin-polarised): 19 s on 16 vCPUs (Intel Xeon).", "HSE06 DFPT permittivity and Born charges with their ground state (16 atoms, 25 k-points, further k-points of its own for the field's response, spin-polarised): 98 s on 16 vCPUs (AMD EPYC).", "Together these used 2.3 vCPU-hours."]}}